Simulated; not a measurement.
{"formula": "YBiMoO6", "space_group": "P-31c", "property": "Bader charges", "method": {"name": "r²SCAN, with Bader's analysis of the density", "program": "our DFT code", "known_error": "In our tests on over 100 crystals, our DFT code's and VASP's mean charges of an element differed by 0.01 e in the median, and by about 0.3 e at most, in perchlorates, where our DFT code's match a calculation with all the electrons."}, "notes": ["A Bader charge is not an oxidation state: in a salt it's usually smaller, and in an alloy it also counts how the atoms share the space.", "Our own script averages the atoms' charges, and gives any maximum of the density on a bond between two like atoms of a non-metal or metalloid to those atoms.", "The values leave out spin–orbit coupling.", "The remaining notes are on the crystal's structure and ground state.", "The gap in r²SCAN is typically 20 to 30% too narrow, by our tests.", "With spin–orbit coupling a gap in r²SCAN is usually too narrow, so it needn't be nearer the real one than the gap without."], "values": {"mean_charges_e": {"Y": 2.25, "Bi": 2.08, "Mo": 2.85, "O": -1.2}, "mean_basin_volumes_Å3": {"Y": 12.6, "Bi": 18.2, "Mo": 8.5, "O": 14.4}}, "structure": {"cell": {"a": 5.536, "c": 9.488}, "sites": [["Y", "2c", "1/3", "2/3", 0.25], ["Bi", "2b", 0, 0, 0], ["Mo", "2d", "2/3", "1/3", 0.25], ["O", "12i", 0.0432, 0.38, 0.6369]], "relaxed_in": "r²SCAN", "starting_structure": "a calculated one from the Alexandria database"}, "ground_state": {"method": "r²SCAN", "program": "our DFT code", "energy_above_hull_meV_per_atom": 144, "magnetic_order": "none"}, "run_times": {"this_property": ["Our DFT code, r²SCAN single point with Bader charges (18 atoms, 196 k-points): 29 s on 4 vCPUs (AMD EPYC)."]}}